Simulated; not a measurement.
{"material": "amorphous MgTiO₃ on Si", "family": "amorphous insulators on silicon, germanium and other cubic channels", "design": {"channel": "Si", "host": "Mg", "guest": "Ti", "share": 0.5, "nitrogen": 0}, "what": "one periodic stack of amorphous MgTiO₃ and Si(001), with two interfaces", "formula": "Mg25Ti25O91Si88", "method": "A stack is periodic, with two abrupt interfaces on Si(001), and has no native oxide, interlayer, hydrogen or fixed charge. The insulator has just enough extra anions to take the electrons of the faces' cut bonds. The insulator was melted and quenched between the faces by the learned potential PET-MAD, with every mass set to 25 u, under restraints that keep the channel whole, its back bonds free of anions, the anions apart and the film unpolarised. Then r²SCAN relaxed it for up to about eight steps at one k-point, with the channel's inner planes held, and lined up the two sides by the potentials at their atoms. The insulator's edges are medians over 6 cells of the glass alone, which PET-MAD quenched and r²SCAN relaxed. They are from PBE0 with 1/ε∞ of exact exchange, in one snapshot of PET-MAD's zero-point and 300 K vibrations. The channel's edges are HSE06's at r²SCAN's lattice, with the valence edge raised as spin–orbit coupling raises r²SCAN's. The code is our DFT code, but for the channel's lattice and spin–orbit shift and the glass's ε∞, which are VASP's.", "check_against_measurements": {"summary": "This method failed its check, against internal photoemission from one group on 12 channels and photoemission from seven groups on silicon. Between channels, a change in the insulator's conduction edge over the channel's valence edge was 0.68 eV off (root mean square), where 0.5 was allowed and predicting no change gives 0.70. A change of insulator was 0.69 eV off for electrons, against 0.64, and 0.87 for holes, against 0.92. Without silica, both were about twice as far off as predicting no change. Against internal photoemission, the conduction edges of insulators other than silica lay 0.5 eV too low on silicon, on average, and 0.5 eV too high on germanium. Barriers for holes were 0.7 eV too high on average, and Al₂O₃'s and HfO₂'s on silicon 0.9 to 2.3 eV too high. Nine of the alloy channels weren't compared, SiGe among them. The channel's gap, which the barrier for electrons subtracts, is unchecked, as are the density, the permittivity and the bonds.", "properties": {}}, "caveats": ["The potential feels no long-range field, and it sets where the ions near the interface end up, and so the interface's dipole. Melting eight pairs again in r²SCAN moved their mean barriers by up to 0.7 eV, and the standard errors leave that out.", "A stack has a gap if r²SCAN gives it over 0.3 eV at its one k-point. The others are averaged in, and the mean is unsound if they are the majority.", "By our own rule, a cell is partly crystallised if its cations' strongest Bragg peak is over half a perfect crystal's. Glassy ones have 0.15 to 0.4 of it, and some lie between.", "The hybrid's gaps of these glasses can miss those of real films by about 2 eV either way. Silica's is 9.9 eV against a measured 8.9 (Afanas'ev and Stesmans, 2000)."], "against_photoemission": "This very pair wasn't compared. In the check's MgO on Si, the insulator's conduction edge over the channel's valence edge is 0.80 eV below one group's measured value, and the barrier for holes is 0.31 eV above what follows from that group's gap of the insulator. In the check's TiO₂ on Si, the barrier for holes is 1.13 eV above one group's measured value. This design may miss by another amount.", "this_stack": {"electron_barrier_ev": 0.169, "hole_barrier_ev": 3.951, "r2scan_gap_at_one_k_point_ev": 0.058}, "mean_of_all_stacks": {"electron_barrier_ev": 0.495, "hole_barrier_ev": 3.624, "percent_with_a_gap": 60.0}, "partly_crystallised": false, "strongest_bragg_peak_of_the_cations": 0.284, "mean_atom_of_the_channel_faces": {"bonds_to_insulator_anions": 2.062, "bonds_to_insulator_cations": 0.125, "bonds_along_the_face": 0.0, "share_with_under_four_bonds": 0.0}, "largest_force_left_ev_angstrom": 0.096, "quench_ps": 14.4, "structure_from_learned_potential": {"lattice_angstrom": [[10.88, 0.0, 0.0], [0.0, 10.88, 0.0], [0.0, 0.0, 29.995]], "sites_fractional": [["Si", 0.0213, 0.0214, 0.4586], ["Si", 0.2333, 0.2254, 0.45], ["Si", 0.014, 0.5253, 0.4567], ["Si", 0.2374, 0.7169, 0.448], ["Si", 0.5174, 0.0123, 0.4594], ["Si", 0.7272, 0.2205, 0.4601], ["Si", 0.5267, 0.5139, 0.4535], ["Si", 0.7384, 0.7203, 0.4543], ["Si", 0.117, 0.3726, 0.411], ["Si", 0.3782, 0.1157, 0.4087], ["Si", 0.1236, 0.8732, 0.4114], ["Si", 0.3812, 0.613, 0.4055], ["Si", 0.6293, 0.365, 0.4105], ["Si", 0.8727, 0.1203, 0.4117], ["Si", 0.6278, 0.8723, 0.4128], ["Si", 0.878, 0.6226, 0.4066], ["Si", 0.9934, 0.2485, 0.3644], ["Si", 0.2494, 0.9946, 0.3637], ["Si", 0.0007, 0.7522, 0.3631], ["Si", 0.2455, 0.4934, 0.3631], ["Si", 0.4991, 0.2484, 0.3638], ["Si", 0.75, 0.9969, 0.3648], ["Si", 0.5013, 0.7518, 0.3639], ["Si", 0.7499, 0.4942, 0.3635], ["Si", 0.125, 0.125, 0.3174], ["Si", 0.375, 0.375, 0.3174], ["Si", 0.125, 0.625, 0.3174], ["Si", 0.375, 0.875, 0.3174], ["Si", 0.625, 0.125, 0.3174], ["Si", 0.875, 0.375, 0.3174], ["Si", 0.625, 0.625, 0.3174], ["Si", 0.875, 0.875, 0.3174], ["Si", 0.0, 0.0, 0.272], ["Si", 0.25, 0.25, 0.272], ["Si", 0.0, 0.5, 0.272], ["Si", 0.25, 0.75, 0.272], ["Si", 0.5, 0.0, 0.272], ["Si", 0.75, 0.25, 0.272], ["Si", 0.5, 0.5, 0.272], ["Si", 0.75, 0.75, 0.272], ["Si", 0.125, 0.375, 0.2267], ["Si", 0.375, 0.125, 0.2267], ["Si", 0.125, 0.875, 0.2267], ["Si", 0.375, 0.625, 0.2267], ["Si", 0.625, 0.375, 0.2267], ["Si", 0.875, 0.125, 0.2267], ["Si", 0.625, 0.875, 0.2267], ["Si", 0.875, 0.625, 0.2267], ["Si", 0.0, 0.25, 0.1814], ["Si", 0.25, 0.0, 0.1814], ["Si", 0.0, 0.75, 0.1814], ["Si", 0.25, 0.5, 0.1814], ["Si", 0.5, 0.25, 0.1814], ["Si", 0.75, 0.0, 0.1814], ["Si", 0.5, 0.75, 0.1814], ["Si", 0.75, 0.5, 0.1814], ["Si", 0.125, 0.125, 0.136], ["Si", 0.375, 0.375, 0.136], ["Si", 0.125, 0.625, 0.136], ["Si", 0.375, 0.875, 0.136], ["Si", 0.625, 0.125, 0.136], ["Si", 0.875, 0.375, 0.136], ["Si", 0.625, 0.625, 0.136], ["Si", 0.875, 0.875, 0.136], ["Si", 0.0002, 0.0035, 0.0888], ["Si", 0.247, 0.2566, 0.0884], ["Si", 0.0037, 0.4971, 0.0886], ["Si", 0.2498, 0.7516, 0.0923], ["Si", 0.4984, 0.0009, 0.0912], ["Si", 0.7534, 0.2507, 0.0885], ["Si", 0.5026, 0.4988, 0.0883], ["Si", 0.7518, 0.7482, 0.0896], ["Si", 0.116, 0.3678, 0.0393], ["Si", 0.3796, 0.1316, 0.0454], ["Si", 0.131, 0.8782, 0.0461], ["Si", 0.3705, 0.6279, 0.0463], ["Si", 0.6336, 0.3787, 0.0411], ["Si", 0.882, 0.1295, 0.0401], ["Si", 0.6205, 0.8716, 0.0463], ["Si", 0.8813, 0.6289, 0.0432], ["Si", 0.9483, 0.258, 0.9756], ["Si", 0.2692, 0.9923, 0.0012], ["Si", 0.0258, 0.7404, 0.9989], ["Si", 0.2249, 0.526, 0.0009], ["Si", 0.5269, 0.2275, 0.9983], ["Si", 0.7325, 0.0092, 0.0028], ["Si", 0.4717, 0.7732, 0.0004], ["Si", 0.7799, 0.4905, 0.9951], ["O", 0.798, 0.0335, 0.6878], ["O", 0.3499, 0.9331, 0.7706], ["Mg", 0.6476, 0.7502, 0.5995], ["O", 0.4774, 0.7512, 0.7172], ["O", 0.3635, 0.4053, 0.8024], ["O", 0.2474, 0.4829, 0.718], ["O", 0.6368, 0.8411, 0.7862], ["O", 0.9331, 0.2095, 0.6832], ["Mg", 0.7081, 0.681, 0.8146], ["O", 0.3761, 0.0507, 0.6492], ["O", 0.514, 0.7112, 0.558], ["Ti", 0.4763, 0.5048, 0.8294], ["O", 0.9567, 0.7964, 0.8628], ["Ti", 0.4002, 0.8176, 0.5391], ["O", 0.7402, 0.3835, 0.6846], ["Mg", 0.1914, 0.629, 0.5378], ["Mg", 0.6953, 0.1044, 0.92], ["O", 0.7684, 0.6035, 0.7521], ["Mg", 0.3732, 0.3481, 0.7394], ["O", 0.623, 0.1891, 0.6391], ["O", 0.1412, 0.0085, 0.7152], ["O", 0.0811, 0.6902, 0.7143], ["O", 0.6441, 0.2581, 0.8781], ["Ti", 0.8843, 0.1214, 0.7379], ["O", 0.8223, 0.7871, 0.5985], ["O", 0.5031, 0.7354, 0.9489], ["Mg", 0.7214, 0.9128, 0.7324], ["Ti", 0.8926, 0.6685, 0.5482], ["Ti", 0.1358, 0.2516, 0.5947], ["O", 0.1038, 0.0969, 0.608], ["Mg", 0.5674, 0.3203, 0.6811], ["O", 0.9908, 0.6426, 0.7858], ["Ti", 0.9008, 0.6542, 0.7211], ["Ti", 0.9632, 0.3727, 0.6799], ["O", 0.1334, 0.1216, 0.4657], ["O", 0.5469, 0.9874, 0.7199], ["O", 0.0567, 0.2466, 0.9372], ["Ti", 0.1518, 0.5896, 0.758], ["O", 0.091, 0.2758, 0.8496], ["Mg", 0.2002, 0.8332, 0.7345], ["Ti", 0.785, 0.1694, 0.6417], ["O", 0.8603, 0.9862, 0.7718], ["O", 0.2757, 0.7998, 0.5812], ["O", 0.8366, 0.7955, 0.6963], ["O", 0.6954, 0.7761, 0.8752], ["O", 0.3089, 0.0509, 0.8626], ["O", 0.035, 0.1762, 0.7706], ["O", 0.0382, 0.8706, 0.639], ["O", 0.5462, 0.0146, 0.9012], ["Mg", 0.4371, 0.2062, 0.6178], ["O", 0.1333, 0.9418, 0.8031], ["O", 0.1348, 0.617, 0.4699], ["O", 0.5635, 0.4963, 0.8865], ["O", 0.3173, 0.2961, 0.8819], ["O", 0.2948, 0.2433, 0.5782], ["O", 0.7326, 0.5474, 0.9491], ["O", 0.1703, 0.5961, 0.6341], ["Ti", 0.9442, 0.1854, 0.8862], ["O", 0.212, 0.0331, 0.9536], ["O", 0.5323, 0.2422, 0.7383], ["O", 0.0252, 0.2647, 0.5515], ["O", 0.8434, 0.2058, 0.9368], ["Mg", 0.4274, 0.8857, 0.9174], ["Ti", 0.7102, 0.4092, 0.8663], ["O", 0.9503, 0.5164, 0.506], ["O", 0.3798, 0.3319, 0.6667], ["O", 0.8104, 0.7443, 0.5015], ["O", 0.637, 0.5943, 0.6376], ["Ti", 0.9963, 0.3256, 0.8], ["O", 0.6279, 0.6219, 0.464], ["O", 0.1287, 0.4395, 0.7954], ["O", 0.5526, 0.8585, 0.6359], ["O", 0.1158, 0.36, 0.6473], ["Ti", 0.8767, 0.8951, 0.6412], ["Ti", 0.9724, 0.6348, 0.8468], ["Ti", 0.7759, 0.4849, 0.6336], ["Ti", 0.2803, 0.9062, 0.8391], ["O", 0.6329, 0.1207, 0.9871], ["O", 0.1324, 0.64, 0.9804], ["Mg", 0.8798, 0.3746, 0.5433], ["Ti", 0.477, 0.1002, 0.76], ["O", 0.8067, 0.5387, 0.5742], ["Ti", 0.4471, 0.9146, 0.6736], ["O", 0.2728, 0.8364, 0.6708], ["O", 0.4756, 0.4668, 0.5004], ["O", 0.3037, 0.7424, 0.4972], ["O", 0.8658, 0.3121, 0.8442], ["Mg", 0.9556, 0.9583, 0.83], ["O", 0.5215, 0.6401, 0.801], ["O", 0.8452, 0.0464, 0.6052], ["O", 0.8185, 0.0691, 0.862], ["O", 0.4991, 0.3634, 0.5815], ["O", 0.2977, 0.501, 0.5609], ["O", 0.8203, 0.5605, 0.8517], ["O", 0.476, 0.2671, 0.9503], ["Mg", 0.7201, 0.1799, 0.8217], ["O", 0.4616, 0.9479, 0.5054], ["O", 0.6187, 0.118, 0.4726], ["O", 0.1023, 0.551, 0.8721], ["Mg", 0.197, 0.1621, 0.9038], ["Ti", 0.4748, 0.7998, 0.7793], ["O", 0.5329, 0.4784, 0.7194], ["Mg", 0.2269, 0.6341, 0.9112], ["O", 0.9844, 0.8094, 0.9532], ["Mg", 0.1048, 0.9121, 0.9212], ["O", 0.7848, 0.2768, 0.5039], ["O", 0.7693, 0.9563, 0.9542], ["Mg", 0.4161, 0.4128, 0.9218], ["O", 0.0451, 0.7003, 0.5642], ["Mg", 0.6276, 0.6517, 0.9154], ["Mg", 0.1957, 0.0092, 0.6526], ["O", 0.3759, 0.8886, 0.9848], ["Mg", 0.8355, 0.836, 0.9131], ["O", 0.6371, 0.4194, 0.8119], ["Mg", 0.7073, 0.4221, 0.7495], ["O", 0.259, 0.6972, 0.7774], ["O", 0.3119, 0.1763, 0.7605], ["O", 0.8929, 0.3958, 0.9835], ["O", 0.9712, 0.4135, 0.7371], ["O", 0.9028, 0.5495, 0.6665], ["Ti", 0.2668, 0.4604, 0.6596], ["O", 0.0455, 0.049, 0.8829], ["O", 0.3041, 0.2874, 0.4908], ["Ti", 0.2293, 0.4118, 0.8478], ["O", 0.9718, 0.9834, 0.5062], ["Ti", 0.1783, 0.0759, 0.7661], ["Ti", 0.3769, 0.3675, 0.539], ["Ti", 0.1716, 0.7541, 0.628], ["Mg", 0.9736, 0.0823, 0.558], ["O", 0.4406, 0.8404, 0.8413], ["O", 0.4003, 0.5755, 0.647], ["Mg", 0.4654, 0.1626, 0.8774], ["O", 0.3396, 0.5381, 0.8684], ["O", 0.2945, 0.5024, 0.9539], ["O", 0.7962, 0.2393, 0.7644], ["O", 0.2419, 0.817, 0.8922], ["Ti", 0.5206, 0.6106, 0.6857], ["Mg", 0.6117, 0.925, 0.8495], ["O", 0.8474, 0.3298, 0.6148], ["O", 0.5596, 0.0907, 0.8124], ["Mg", 0.4736, 0.5466, 0.5859]]}, "structure_after_r2scan": {"lattice_angstrom": [[10.88, 0.0, 0.0], [0.0, 10.88, 0.0], [0.0, 0.0, 29.995]], "sites_fractional": [["Si", 0.0165, 0.0207, 0.4582], ["Si", 0.2312, 0.2232, 0.4532], ["Si", 0.0131, 0.5297, 0.4557], ["Si", 0.2366, 0.7235, 0.444], ["Si", 0.5182, 0.0154, 0.4587], ["Si", 0.7251, 0.224, 0.4577], ["Si", 0.523, 0.5129, 0.4518], ["Si", 0.7331, 0.7169, 0.4537], ["Si", 0.1192, 0.3732, 0.4129], ["Si", 0.3767, 0.1188, 0.4097], ["Si", 0.1207, 0.8776, 0.4098], ["Si", 0.3814, 0.6152, 0.4042], ["Si", 0.6269, 0.3667, 0.4089], ["Si", 0.8716, 0.1215, 0.4113], ["Si", 0.6267, 0.8727, 0.4131], ["Si", 0.8748, 0.6227, 0.4062], ["Si", 0.9953, 0.2495, 0.3649], ["Si", 0.2501, 0.9976, 0.3634], ["Si", 0.9996, 0.7518, 0.3627], ["Si", 0.2449, 0.4931, 0.3632], ["Si", 0.4977, 0.2478, 0.3633], ["Si", 0.7497, 0.997, 0.3646], ["Si", 0.5024, 0.7529, 0.3633], ["Si", 0.7488, 0.4941, 0.3627], ["Si", 0.125, 0.125, 0.3174], ["Si", 0.375, 0.375, 0.3174], ["Si", 0.125, 0.625, 0.3174], ["Si", 0.375, 0.875, 0.3174], ["Si", 0.625, 0.125, 0.3174], ["Si", 0.875, 0.375, 0.3174], ["Si", 0.625, 0.625, 0.3174], ["Si", 0.875, 0.875, 0.3174], ["Si", 0.0, 0.0, 0.272], ["Si", 0.25, 0.25, 0.272], ["Si", 0.0, 0.5, 0.272], ["Si", 0.25, 0.75, 0.272], ["Si", 0.5, 0.0, 0.272], ["Si", 0.75, 0.25, 0.272], ["Si", 0.5, 0.5, 0.272], ["Si", 0.75, 0.75, 0.272], ["Si", 0.125, 0.375, 0.2267], ["Si", 0.375, 0.125, 0.2267], ["Si", 0.125, 0.875, 0.2267], ["Si", 0.375, 0.625, 0.2267], ["Si", 0.625, 0.375, 0.2267], ["Si", 0.875, 0.125, 0.2267], ["Si", 0.625, 0.875, 0.2267], ["Si", 0.875, 0.625, 0.2267], ["Si", 0.0, 0.25, 0.1814], ["Si", 0.25, 0.0, 0.1814], ["Si", 0.0, 0.75, 0.1814], ["Si", 0.25, 0.5, 0.1814], ["Si", 0.5, 0.25, 0.1814], ["Si", 0.75, 0.0, 0.1814], ["Si", 0.5, 0.75, 0.1814], ["Si", 0.75, 0.5, 0.1814], ["Si", 0.125, 0.125, 0.136], ["Si", 0.375, 0.375, 0.136], ["Si", 0.125, 0.625, 0.136], ["Si", 0.375, 0.875, 0.136], ["Si", 0.625, 0.125, 0.136], ["Si", 0.875, 0.375, 0.136], ["Si", 0.625, 0.625, 0.136], ["Si", 0.875, 0.875, 0.136], ["Si", 0.9962, 0.008, 0.0889], ["Si", 0.2443, 0.2575, 0.0887], ["Si", 0.0057, 0.4936, 0.0906], ["Si", 0.249, 0.7525, 0.0934], ["Si", 0.4979, 0.9999, 0.0911], ["Si", 0.7493, 0.2552, 0.0872], ["Si", 0.5023, 0.4988, 0.0888], ["Si", 0.7499, 0.749, 0.0907], ["Si", 0.1076, 0.3634, 0.0388], ["Si", 0.3761, 0.1317, 0.0462], ["Si", 0.1269, 0.8785, 0.0486], ["Si", 0.368, 0.6261, 0.0482], ["Si", 0.6286, 0.3848, 0.0379], ["Si", 0.8741, 0.132, 0.0389], ["Si", 0.6169, 0.8666, 0.0458], ["Si", 0.8831, 0.6256, 0.0483], ["Si", 0.9303, 0.2656, 0.9755], ["Si", 0.263, 0.9908, 0.0042], ["Si", 0.0251, 0.7337, 0.0045], ["Si", 0.2233, 0.5212, 0.0052], ["Si", 0.5229, 0.2229, 0.9982], ["Si", 0.7276, 0.0054, 0.0033], ["Si", 0.4631, 0.7697, 0.0015], ["Si", 0.7778, 0.5115, 0.9953], ["O", 0.7792, 0.0227, 0.6849], ["O", 0.323, 0.9265, 0.771], ["Mg", 0.6348, 0.7519, 0.5989], ["O", 0.4531, 0.7507, 0.7166], ["O", 0.3529, 0.3961, 0.806], ["O", 0.2197, 0.4819, 0.7217], ["O", 0.6076, 0.8344, 0.7852], ["O", 0.9081, 0.205, 0.6835], ["Mg", 0.6953, 0.6818, 0.8162], ["O", 0.353, 0.0554, 0.648], ["O", 0.5062, 0.7123, 0.5561], ["Ti", 0.4634, 0.4968, 0.8316], ["O", 0.9368, 0.7812, 0.8721], ["Ti", 0.3962, 0.8214, 0.5368], ["O", 0.7339, 0.3844, 0.6882], ["Mg", 0.182, 0.6434, 0.5317], ["Mg", 0.6866, 0.0893, 0.9194], ["O", 0.7682, 0.6206, 0.755], ["Mg", 0.3385, 0.3357, 0.7435], ["O", 0.6016, 0.1944, 0.6435], ["O", 0.1141, 0.9951, 0.717], ["O", 0.048, 0.6917, 0.7225], ["O", 0.6279, 0.2473, 0.8746], ["Ti", 0.867, 0.098, 0.7376], ["O", 0.809, 0.7906, 0.5944], ["O", 0.4816, 0.7284, 0.9491], ["Mg", 0.691, 0.9063, 0.7304], ["Ti", 0.8874, 0.676, 0.5482], ["Ti", 0.1054, 0.2614, 0.6008], ["O", 0.0855, 0.1011, 0.6091], ["Mg", 0.5541, 0.3189, 0.6893], ["O", 0.9978, 0.6287, 0.8021], ["Ti", 0.8789, 0.6659, 0.7132], ["Ti", 0.9246, 0.3702, 0.6871], ["O", 0.1278, 0.1206, 0.4659], ["O", 0.5198, 0.988, 0.7183], ["O", 0.0397, 0.2449, 0.938], ["Ti", 0.1304, 0.5872, 0.7648], ["O", 0.0777, 0.2639, 0.8523], ["Mg", 0.187, 0.8222, 0.7304], ["Ti", 0.7632, 0.168, 0.6421], ["O", 0.8451, 0.9587, 0.7702], ["O", 0.2698, 0.8006, 0.5784], ["O", 0.799, 0.7939, 0.688], ["O", 0.6758, 0.7678, 0.875], ["O", 0.2934, 0.0407, 0.8678], ["O", 0.0129, 0.1651, 0.7722], ["O", 0.0189, 0.8709, 0.6389], ["O", 0.5322, 0.0047, 0.9025], ["Mg", 0.4124, 0.2215, 0.6219], ["O", 0.1096, 0.9347, 0.809], ["O", 0.1316, 0.6265, 0.4663], ["O", 0.5581, 0.4832, 0.8888], ["O", 0.3017, 0.2899, 0.8857], ["O", 0.2635, 0.2835, 0.5884], ["O", 0.7409, 0.6097, 0.9561], ["O", 0.1555, 0.6032, 0.6384], ["Ti", 0.9302, 0.1766, 0.8871], ["O", 0.2016, 0.0286, 0.9566], ["O", 0.4991, 0.2386, 0.743], ["O", 0.0059, 0.2726, 0.5542], ["O", 0.827, 0.2044, 0.9359], ["Mg", 0.4073, 0.8843, 0.9201], ["Ti", 0.699, 0.3963, 0.8625], ["O", 0.957, 0.5251, 0.5069], ["O", 0.3582, 0.3338, 0.6739], ["O", 0.807, 0.7437, 0.5009], ["O", 0.6184, 0.5927, 0.635], ["Ti", 0.9892, 0.3156, 0.8019], ["O", 0.6253, 0.6173, 0.4664], ["O", 0.1228, 0.427, 0.7983], ["O", 0.5339, 0.8564, 0.6354], ["O", 0.0823, 0.3665, 0.6537], ["Ti", 0.8575, 0.9011, 0.6379], ["Ti", 0.9598, 0.6192, 0.8591], ["Ti", 0.7584, 0.4815, 0.6307], ["Ti", 0.2576, 0.8989, 0.8434], ["O", 0.6273, 0.1153, 0.987], ["O", 0.1311, 0.6353, 0.9842], ["Mg", 0.8711, 0.3853, 0.5402], ["Ti", 0.4501, 0.092, 0.7618], ["O", 0.8061, 0.5431, 0.5742], ["Ti", 0.4239, 0.9176, 0.6711], ["O", 0.2524, 0.839, 0.6675], ["O", 0.4647, 0.4548, 0.496], ["O", 0.2999, 0.7538, 0.4934], ["O", 0.8509, 0.3022, 0.8405], ["Mg", 0.931, 0.94, 0.8353], ["O", 0.504, 0.6318, 0.802], ["O", 0.826, 0.0503, 0.603], ["O", 0.8043, 0.0635, 0.8611], ["O", 0.4799, 0.371, 0.5825], ["O", 0.2918, 0.5221, 0.5551], ["O", 0.804, 0.5464, 0.8575], ["O", 0.4692, 0.254, 0.9492], ["Mg", 0.6983, 0.1615, 0.8203], ["O", 0.4628, 0.9526, 0.5054], ["O", 0.6187, 0.1212, 0.4721], ["O", 0.0961, 0.5312, 0.8809], ["Mg", 0.18, 0.1559, 0.9077], ["Ti", 0.4465, 0.788, 0.7801], ["O", 0.534, 0.488, 0.7193], ["Mg", 0.2216, 0.6264, 0.9171], ["O", 0.9737, 0.799, 0.9597], ["Mg", 0.0853, 0.9063, 0.927], ["O", 0.7814, 0.2844, 0.5011], ["O", 0.7628, 0.9482, 0.9549], ["Mg", 0.4076, 0.4039, 0.9245], ["O", 0.0431, 0.7104, 0.5661], ["Mg", 0.6071, 0.6451, 0.9156], ["Mg", 0.1714, 0.0081, 0.6538], ["O", 0.3692, 0.8879, 0.9875], ["Mg", 0.813, 0.7951, 0.9252], ["O", 0.6265, 0.4199, 0.8095], ["Mg", 0.7033, 0.4487, 0.7499], ["O", 0.2478, 0.6928, 0.7769], ["O", 0.2827, 0.1656, 0.764], ["O", 0.8719, 0.4063, 0.9748], ["O", 0.9355, 0.404, 0.7456], ["O", 0.8836, 0.5501, 0.6662], ["Ti", 0.2403, 0.4571, 0.6636], ["O", 0.0279, 0.0398, 0.8876], ["O", 0.2941, 0.2668, 0.499], ["Ti", 0.2158, 0.4062, 0.8527], ["O", 0.9658, 0.9845, 0.5062], ["Ti", 0.1543, 0.0588, 0.7687], ["Ti", 0.3631, 0.3781, 0.5387], ["Ti", 0.1526, 0.7553, 0.6212], ["Mg", 0.9583, 0.0906, 0.5564], ["O", 0.4159, 0.8305, 0.8421], ["O", 0.3804, 0.5674, 0.6489], ["Mg", 0.4518, 0.1561, 0.8826], ["O", 0.3315, 0.5327, 0.8714], ["O", 0.2926, 0.4951, 0.958], ["O", 0.7611, 0.198, 0.7607], ["O", 0.223, 0.8102, 0.8965], ["Ti", 0.5031, 0.6133, 0.6843], ["Mg", 0.5868, 0.9127, 0.85], ["O", 0.8162, 0.3266, 0.6134], ["O", 0.5364, 0.0752, 0.8128], ["Mg", 0.4537, 0.5556, 0.5877]]}, "definitions": "The barrier for holes is the channel's valence edge less the insulator's, and that for electrons is the insulator's conduction edge less the channel's. By our own rule, the glass's valence edge passes over one filled level for every 20 anions, which in oxides usually puts it 0.2 to 0.7 eV under the highest, and with nitrogen can put it further. Its conduction edge passes over up to as many empty levels that are spread over fewer than ten atoms.", "run_times": ["r²SCAN and HSE06 on the channel's crystal in our DFT code (8 atoms): 26 s on 16 vCPUs (Intel Xeon).", "melt, quench and vibrations of the glass with PET-MAD, 6 runs (115 atoms): 2,374 to 3,459 s each on 4 vCPUs (AMD EPYC).", "r²SCAN relaxation of the glass in our DFT code, 6 runs (115 atoms): 113 to 442 s each on 16 vCPUs (AMD EPYC, Intel Xeon).", "levels of the glass in our DFT code, once with HSE06 and twice with dielectric-dependent PBE0, 6 runs (115 atoms): 313 to 863 s each on 16 vCPUs (AMD EPYC, Intel Xeon).", "melt and quench of the insulator on the channel with PET-MAD, 10 runs (229 atoms): 734 to 1,355 s each on 16 vCPUs (AMD EPYC, Intel Xeon).", "r²SCAN relaxation of the stack in our DFT code, 10 runs (229 atoms): 130 to 315 s each on 16 vCPUs (AMD EPYC, Intel Xeon)."]}